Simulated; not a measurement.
{"formula": "Li2CdGeS4", "space_group": "Pmn2_1", "property": "relaxed structure and ground state", "method": {"name": "optB88-vdW", "program": "VASP 6.6.1", "in_general": "The crystal is relaxed with density functional theory in VASP, a plane-wave PAW code, using optB88-vdW, a nonlocal van der Waals functional, with spin. DFT starts from a learned potential's guess (PET-MAD or PET-OMat) where that lies near the starting structure, and from the starting structure too where the guess goes far. A few collinear magnetic orders are tried wherever a moment survives, and the relaxation keeps the starting symmetry unless such an order lowers it. All this is at 0 K, for perfectly ordered crystals, without zero-point energy, spin–orbit coupling or a Hubbard U. VASP gives the energies, forces and stresses, and our own optimiser moves the atoms and the cell, with the stress corrected for the finite cutoff."}, "structure": {"cell": {"a": 7.812, "b": 6.825, "c": 6.425}, "sites": [["Li", "4b", 0.2463, 0.1711, 0], ["Cd", "2a", 0, 0.3495, 0.4989], ["Ge", "2a", 0, 0.6744, 1.0007], ["S", "2a", 0, 0.36, 0.8989], ["S", "2a", 0, 0.6957, 0.3499], ["S", "4b", 0.2296, 0.8353, 0.8763]], "relaxed_in": "optB88-vdW", "starting_structure": "a measured one from the Crystallography Open Database", "before_relaxation": {"space_group": "Pmn2_1", "cell": {"a": 7.737, "b": 6.85, "c": 6.369}, "sites": [["Li", "4b", 0.2454, 0.1689, 0], ["Cd", "2a", 0, 0.3525, 0.4947], ["Ge", "2a", 0, 0.6739, 0.9981], ["S", "2a", 0, 0.3659, 0.8947], ["S", "2a", 0, 0.6928, 0.3441], ["S", "4b", 0.2293, 0.8313, 0.8768]]}}, "values": {"volume_Å3_per_atom": 21.41, "density_g_per_cm3": 3.17, "formation_energy_eV_per_atom": -0.944, "band_gap_eV": 2.19, "least_direct_gap_eV": 2.19, "magnetic_order": "none"}, "measured": ["Measured at an unlisted temperature: a = 7.737 Å, b = 6.850 Å and c = 6.369 Å (Lekse et al., Inorganic Chemistry, 2009; COD 4302973). The relaxed volume is 1.5% larger. In the measured cell, the relaxed fractional coordinates put every atom within 0.05 Å of its measured place."], "notes_on_the_results": {"notes": ["Relaxed Li₂CdGeS₄: space group Pmn2_1, 16 atoms in the primitive cell, 21.41 Å³ per atom, 3.17 g/cm³", "Neighbours: Li has 4 S (1 at 2.38, 1 at 2.41 and 2 at 2.43 Å) [LiS₄ tetrahedron, angles 106 to 112°]. Cd has 4 S (1 at 2.55, 1 at 2.57 and 2 at 2.58 Å) [CdS₄ tetrahedron]. Ge has 4 S (1 at 2.24 and 3 at 2.25 Å) [GeS₄ tetrahedron]. S1 has 1 Ge at 2.24 Å, 2 Li at 2.41 Å and 1 Cd at 2.57 Å. S2 has 1 Ge at 2.25 Å, 2 Li at 2.38 Å and 1 Cd at 2.55 Å. S3 has 1 Ge at 2.25 Å, 2 Li at 2.43 Å and 1 Cd at 2.58 Å. The shortest Li–Cd distance is 3.83 Å, Li–Li 3.85 Å, Cd–Ge 3.89 Å and Li–Ge 3.90 Å.", "Formation energy: −0.944 eV per atom, from bcc Li (space group Im-3m), hcp Cd (space group P6_3/mmc), Ge (space group Fd-3m) and orthorhombic S₈ (space group Fddd).", "Magnetism: no moments survive from a start with parallel spins.", "Band gap (optB88-vdW): 2.19 eV, direct, at Γ."]}, "run_times": {"this_calculation": ["VASP, optB88-vdW single point, 2 runs (16 atoms): 48 s (3×3×3 k-mesh, spin-polarised, light settings) and 48 s (72 k-points) on 32 vCPUs (AMD EPYC).", "The learned potential PET-OMat, finite-difference Hessian to precondition DFT's relaxation (16 atoms): 10 s on 4 vCPUs (AMD EPYC).", "VASP, optB88-vdW relaxation (16 atoms, 3×3×3 k-mesh, 3 steps): 76 s on 32 vCPUs (AMD EPYC).", "VASP, optB88-vdW single point with band energies (16 atoms, 36 k-points, bands at 59 k-points): 84 s on 32 vCPUs (AMD EPYC).", "Together these used 2.3 vCPU-hours."]}}